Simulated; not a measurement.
{"formula": "CaLaCuGe", "space_group": "F-43m", "property": "orbital make-up of the electronic states", "method": {"name": "r²SCAN, with Löwdin's projections of the states", "program": "our DFT code", "known_error": "In our tests on 61 crystals, our DFT code and VASP agreed within 0.05 eV on a centre and 1 point on a share nine times in ten, but another choice of orbitals often changes a share by 10 to 60% of itself, and typically moves a centre by 0.1 eV, or by 0.3 for an early metal's d and 0.7 for a metal's p."}, "notes": ["Our DFT code projects the states on free atoms' orbitals, made orthogonal by Löwdin's method, and our own script averages over energy, so counts and shares are approximate.", "A shell's centre is the mean energy of the middle 80% of its filled states, over all its element's atoms, and its marks are the means around their 10% and 90% points. Its count includes its share of the bonds, so a formally empty shell has one too.", "Energies are from the Fermi level, and states are counted down to −12 eV, or −17 for La 5d, Ge 4s and Ge 4p. A shell may have gaps between its marks, so its centre is a mean and needn't be a level. Weight in a distant band can pull a mark far out, and the centre too.", "Densities of states are of both spins, and are converged to about 5%, except beside narrow peaks and in dips. Those at the Fermi level are averaged over about 0.1 eV, so beside a steep edge they take in its tail.", "The rest of the states lies in shells that aren't named, such as most elements' outer s, or in no orbital, as between the atoms. Most metals' empty p shells aren't projected on, so their neighbours' counts and shares take in part of that weight.", "The empty d shell of Ca is projected on for the shares, and not for the counts.", "The d shells of Ca and La are wide enough to take in part of the neighbours' states, so their weight in the filled states and at the Fermi level can be too high.", "The f shell of La is empty in the free atom, so its count is mixed in from other states, and its weight in the filled states and at the Fermi level depends much on the projection."], "structure": {"cell": {"a": 7.292}, "sites": [["Ca", "4a", 0, 0, 0], ["La", "4b", 0.5, 0.5, 0.5], ["Cu", "4c", 0.25, 0.25, 0.25], ["Ge", "4d", 0.75, 0.75, 0.75]], "relaxed_in": "r²SCAN", "starting_structure": "a calculated one from the Alexandria database"}, "values": {"filled_shells": {"La 5d": {"electrons_per_atom": 2.4, "centre_eV": -2.45, "lower_mark_eV": -5.9, "upper_mark_eV": -0.9}, "La 4f": {"electrons_per_atom": 0.2, "centre_eV": -1.5, "lower_mark_eV": -3.5, "upper_mark_eV": -0.3}, "Cu 3d": {"electrons_per_atom": 9.8, "centre_eV": -2.97, "lower_mark_eV": -3.2, "upper_mark_eV": -2.5}, "Ge 4s": {"electrons_per_atom": 1.5, "centre_eV": -8.27, "lower_mark_eV": -8.6, "upper_mark_eV": -6.6}, "Ge 4p": {"electrons_per_atom": 3.4, "centre_eV": -1.99, "lower_mark_eV": -3.7, "upper_mark_eV": -0.9}}, "states_at_the_fermi_level_per_eV_per_atom": 0.26, "mean_states_per_eV_per_atom_in_ranges_from_the_fermi_level": {"−1.5 to 0 eV": 0.44, "−0.3 to 0 eV": 0.17, "0 to 0.3 eV": 0.5, "0 to 1.5 eV": 0.85}, "shares_at_the_fermi_level_percent": {"La 5d": 42, "Ca 3d": 15, "Ge 4p": 13, "La 4f": 8, "Ge 4s": 3, "Cu 3d": 3, "the rest": 16}, "states_at_the_fermi_level_per_eV_per_atom_of_its_element": {"Ca 3d": 0.16, "La 5d": 0.44, "La 4f": 0.085, "Cu 3d": 0.027, "Ge 4s": 0.028, "Ge 4p": 0.14}}, "ground_state": {"method": "r²SCAN", "program": "our DFT code", "energy_above_hull_meV_per_atom": 117, "magnetic_order": "none"}, "notes_on_the_results": {"notes": ["Within 1.5 eV of the Fermi level the density of states, per eV and atom and averaged over about 0.1 eV, is highest (1.80) at the upper end of that range. Within 1.5 eV of the Fermi level it is lowest (0.16) at −0.10 eV."]}, "run_times": {"this_property": ["Our DFT code, r²SCAN single point with density of states, 2 runs (4 atoms, 9×9×9 k-mesh, 16×16×16 k-mesh for the density of states): 14 to 52 s each on 4 vCPUs.", "Of these, the runs added for the analysis of the shells (methods run: r²SCAN) used 56 vCPU-seconds.", "Of these, the runs added for the analysis of the Fermi level (methods run: r²SCAN) used 3.5 vCPU-minutes.", "A calculation may also rest on runs that weren't added for it."]}}